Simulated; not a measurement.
{"material": "MgAl2", "space_group": "I4_1/amd (141)", "method": "Plane-wave PAW DFT in our DFT code, on a perfect, fully ordered crystal, which may really be disordered, or stable only at another pressure or temperature. The main method, r²SCAN, relaxed it at 0 K within its space group, and searched its primitive cell for a lower electronic or magnetic state. Its Fermi surface is in r²SCAN, PBEsol, LAK (the meta-GGA of Lebeda, Aschebrock and Kümmel) and HSE06, all from that structure and any moments, with no further search. Spin–orbit coupling is left out unless it's named. The interpolated bands were cut into sheets at a row of energies, for a thermal mean at 295 K, and Chambers's formula was summed over the electrons' semiclassical orbits on them, without magnetic breakdown. Except in any section on phonons, the scattering isn't calculated. Every state is assumed to have either the same mean free path λ or the same relaxation time, whose size then cancels from the weak-field Hall coefficient. In r²SCAN, PBEsol, LAK and HSE06 the sheets are the program's coarser ones, since the run with the usual ones failed. The Hall tensors for assumed scattering in r²SCAN, PBEsol, LAK and HSE06, at 295 K, and any bands' parts of them, come instead from further runs, in which our own code summed the weak-field limit of Chambers's formula over the sheets' triangles, with no orbits. Those sheets were cut at the usual accuracy, though in r²SCAN, PBEsol, LAK and HSE06 without the program's optional refinement.", "definitions": "The Hall tensor R is that of E = (R B) × J, and is negative for electrons. Its mean is a third of its trace. The Hall density is 1/|eR|, from that mean, and counts the carriers only for a single round pocket. ρλ is the resistivity times an equal path, and its mean is that of the mean conductivity. The Hall mobility is the size of the mean R over the mean resistivity, so in an anisotropic metal it mixes directions. It's left out where the anisotropy is extreme, or puts it above the mobility for every choice of axes. The ballistic conductance is per area of the named plane. x lies along a, y in the plane of a and b, and z at right angles to both.", "tests": "Our tests, as shares of a Hall tensor's largest component (or of 0.5e-10 m³/C, if that is more), for assumed scattering: in the main method, finer meshes and sheets moved about 4,000 metals' tensors at 0 K by a median 0.3%, about one in 100 by over 10%, and the worst by 56%. Our own sum over the triangles stands in for the orbits where the usual sheets failed, where ρλ differs over tenfold between directions, or where the tensors at 0 and 295 K lie very far apart. In PBEsol, VASP with BoltzTraP2 repeated 131 cells of up to 8 atoms within a median 2.5% for equal paths and 5% for equal times, though a tenth were over about 20% off, and the worst 73%. The finer settings moved the mean transverse magnetoresistance at 100 T nm by a median 0.3% of itself and up to 20%, where it's over 0.001%. HSE06's k-mesh is twice as coarse as the others', and neither it nor the phonons' meshes were tested.", "lab_check": "Our Hall coefficients missed their lab check, which was fixed beforehand for equal paths. In 15 nonmagnetic compounds at room temperature, two of them silicides and none an aluminide, the main method's differed from the measured ones by a median 59%, with one sign wrong, and 5 of 14 elements' signs were wrong too. For equal times the compounds' differed by 57%, with no sign wrong. With the phonons' own scattering they differed by 39%, with no sign wrong, in the 14 that gave a value. Most of the measurements are of films or were read off figures, and three doubtful ones were left out. Other studies of three of our worst misses, which we looked for only afterwards, differ from those used by up to tenfold and lie nearer to ours, so these figures may overstate our errors up to twofold.", "doubts": ["Some of these results are doubtful; see the notes after them."], "with_the_phonons'_scattering": "Its phonons weren't calculated, so its stability is unchecked too.", "Hall_coefficient_at_295_K_for_assumed_scattering_1e-10_m3_C": {"r²SCAN": {"equal_mean_free_paths": {"field along a": 0.074, "field along c": -0.615, "mean": -0.156}, "equal_relaxation_times": {"field along a": 0.042, "field along c": -0.081, "mean": 0.001}}, "PBEsol": {"equal_mean_free_paths": {"field along a": 0.069, "field along c": -0.753, "mean": -0.205}, "equal_relaxation_times": {"field along a": 0.028, "field along c": -0.147, "mean": -0.03}}, "LAK": {"equal_mean_free_paths": {"field along a": 0.124, "field along c": -0.572, "mean": -0.108}, "equal_relaxation_times": {"field along a": 0.061, "field along c": -0.09, "mean": 0.011}}, "HSE06": {"equal_mean_free_paths": {"field along a": 0.043, "field along c": -0.581, "mean": -0.165}, "equal_relaxation_times": {"field along a": -0.016, "field along c": -0.108, "mean": -0.046}}}, "its_mean_for_equal_paths": {"sign": "All 4 methods with a value have it negative, though they share that assumption.", "range_across_methods_1e-10_m3_C": 0.097, "as_percent_of_their_mean_size": 61.0}, "from_that_mean": {"r²SCAN": {"sign": "as of electrons", "Hall_density_1e22_per_cm3": 40.0, "Hall_density_per_atom": 7.14, "Hall_mobility_for_each_nm_of_path_cm2_V_s": 0.205}, "PBEsol": {"sign": "as of electrons", "Hall_density_1e22_per_cm3": 30.4, "Hall_density_per_atom": 5.43, "Hall_mobility_for_each_nm_of_path_cm2_V_s": 0.278}, "LAK": {"sign": "as of electrons", "Hall_density_1e22_per_cm3": 57.6, "Hall_density_per_atom": 10.3, "Hall_mobility_for_each_nm_of_path_cm2_V_s": 0.14}, "HSE06": {"sign": "as of electrons", "Hall_density_1e22_per_cm3": 37.9, "Hall_density_per_atom": 6.76, "Hall_mobility_for_each_nm_of_path_cm2_V_s": 0.218}}, "by_band_in_r²SCAN_for_equal_paths": {"about": "The bands near the Fermi level, upwards in energy, but for those with next to no part. Two that a screw axis sticks together on a face of the zone count as one.", "bands": [{"percent_of_the_conductivity": 1.3, "part_of_the_mean_Hall_coefficient_1e-10_m3_C": 0.237}, {"percent_of_the_conductivity": 12.8, "part_of_the_mean_Hall_coefficient_1e-10_m3_C": 1.52}, {"percent_of_the_conductivity": 27.3, "part_of_the_mean_Hall_coefficient_1e-10_m3_C": -0.098}, {"percent_of_the_conductivity": 16.2, "part_of_the_mean_Hall_coefficient_1e-10_m3_C": -0.38}, {"percent_of_the_conductivity": 13.8, "part_of_the_mean_Hall_coefficient_1e-10_m3_C": -0.285}, {"percent_of_the_conductivity": 12.6, "part_of_the_mean_Hall_coefficient_1e-10_m3_C": -0.15}, {"percent_of_the_conductivity": 10.6, "part_of_the_mean_Hall_coefficient_1e-10_m3_C": -0.381}, {"percent_of_the_conductivity": 5.4, "part_of_the_mean_Hall_coefficient_1e-10_m3_C": -0.623}]}, "magnetoresistance": {"about": "The rise of the resistivity in a field, in % and to no finer than 0.001, for equal paths. It depends only on the field times the path. A mean is over fields and currents along x, y and z. These values have no lab check.", "transverse_mean": {"r²SCAN": {"100 T nm": 7.8, "1000 T nm": 110.0}, "PBEsol": {"100 T nm": 8.1, "1000 T nm": 120.0}, "LAK": {"100 T nm": 7.5, "1000 T nm": 110.0}, "HSE06": {"100 T nm": 7.7, "1000 T nm": 110.0}}, "longitudinal_mean": {"r²SCAN": {"100 T nm": 4.6, "1000 T nm": 49.0}, "PBEsol": {"100 T nm": 4.8, "1000 T nm": 51.0}, "LAK": {"100 T nm": 4.4, "1000 T nm": 48.0}, "HSE06": {"100 T nm": 4.7, "1000 T nm": 50.0}}, "in_r²SCAN_at_100_T_nm": {"field along x": {"current along x": 3.8, "current along y": 6.9, "current along z": 9.7}, "field along y": {"current along x": 6.9, "current along y": 3.8, "current along z": 9.7}, "field along z": {"current along x": 6.8, "current along y": 6.8, "current along z": 6.1}}}, "Fermi_surface": {"r²SCAN": {"rho_lambda_1e-16_ohm_m2": {"along a": 7.28, "along c": 8.37, "mean": 7.61}, "mean_speed_1e5_m_s": 12.2, "ballistic_conductance_1e15_S_m2": {"(001)": 0.912, "(100)": 1.0, "(110)": 1.04, "(101)": 0.997, "(111)": 1.03}}, "PBEsol": {"rho_lambda_1e-16_ohm_m2": {"along a": 7.11, "along c": 8.02, "mean": 7.39}, "mean_speed_1e5_m_s": 11.9, "ballistic_conductance_1e15_S_m2": {"(001)": 0.945, "(100)": 1.03, "(110)": 1.06, "(101)": 1.02, "(111)": 1.06}}, "LAK": {"rho_lambda_1e-16_ohm_m2": {"along a": 7.38, "along c": 8.67, "mean": 7.76}, "mean_speed_1e5_m_s": 12.3, "ballistic_conductance_1e15_S_m2": {"(001)": 0.888, "(100)": 0.986, "(110)": 1.02, "(101)": 0.983, "(111)": 1.02}}, "HSE06": {"rho_lambda_1e-16_ohm_m2": {"along a": 7.27, "along c": 8.26, "mean": 7.58}, "mean_speed_1e5_m_s": 13.3, "ballistic_conductance_1e15_S_m2": {"(001)": 0.921, "(100)": 1.0, "(110)": 1.04, "(101)": 1.0, "(111)": 1.04}}}, "at_0_K": {"Hall_coefficient_1e-10_m3_C": {"r²SCAN": {"equal_mean_free_paths": {"field along a": 0.098, "field along c": -0.644, "mean": -0.15}, "equal_relaxation_times": {"field along a": 0.016, "field along c": -0.103, "mean": -0.024}}}, "largest_change_of_a_component_with_finer_meshes_and_sheets_in_r²SCAN": {"equal_mean_free_paths": {"1e-10_m3_C": 0.001, "percent_of_the_largest_component": 0.1}, "equal_relaxation_times": {"1e-10_m3_C": 0.002, "percent_of_the_largest_component": 2.0}}}, "copper_calculated_likewise": {"Hall_coefficient_at_295_K_1e-10_m3_C": {"with_the_phonons'_scattering": {"r²SCAN": -0.399, "PBEsol": -0.389, "RPBE": -0.477}, "equal_mean_free_paths": {"r²SCAN": -0.357, "PBEsol": -0.358, "LAK": -0.35, "HSE06": -0.375}, "equal_relaxation_times": {"r²SCAN": -0.452, "PBEsol": -0.453, "LAK": -0.444, "HSE06": -0.472}}, "transverse_magnetoresistance_at_100_T_nm_percent": {"r²SCAN": 0.027, "PBEsol": 0.027, "LAK": 0.027, "HSE06": 0.028}}, "structure_in_r²SCAN": {"conventional_cell": {"lengths_A": [4.1493, 4.1493, 24.8787], "angles_deg": [90.0, 90.0, 90.0]}, "primitive_vectors_A": [[-2.0747, 2.0747, 12.4393], [2.0747, -2.0747, 12.4393], [2.0747, 2.0747, -12.4393]], "fractional_sites": [["Mg", 0.4181, 0.4181, 0.0], ["Mg", 0.1681, 0.6681, 0.5], ["Mg", 0.3319, 0.8319, 0.5], ["Mg", 0.5819, 0.5819, 0.0], ["Al", 0.2504, 0.2504, 0.0], ["Al", 0.0004, 0.5004, 0.5], ["Al", 0.4996, 0.9996, 0.5], ["Al", 0.7496, 0.7496, 0.0], ["Al", 0.918, 0.918, 0.0], ["Al", 0.668, 0.168, 0.5], ["Al", 0.832, 0.332, 0.5], ["Al", 0.082, 0.082, 0.0]]}, "notes_on_the_results": {"doubts": ["In HSE06 the program warned of a possible lower state, with a gap or unpaired spins, though true metals can get that warning too. None was searched for.", "In r²SCAN its bands' parts of the mean Hall coefficient for equal paths nearly cancel, so unequal scattering could change even its sign."]}, "run_times": ["r²SCAN relaxation of the crystal, with a search for lower electronic states, in our DFT code (12 atoms): 609 s on 32 vCPUs (AMD EPYC 9755).", "r²SCAN Fermi sheets at 295 K, with their orbits in a magnetic field, in our DFT code, in which at least one calculation stopped for want of memory, 2 runs: 86 to 247 s each on 16 vCPUs (Intel Xeon).", "r²SCAN Fermi sheets at 295 K, with their orbits in a magnetic field, in our DFT code (12 atoms): 489 s on 32 vCPUs (AMD EPYC 9755).", "r²SCAN Fermi sheets at 0 K, with their orbits in a magnetic field, in our DFT code, in which at least one calculation stopped for want of memory, 2 runs: 47 to 199 s each on 16 vCPUs (AMD EPYC 9R45, Intel Xeon).", "r²SCAN Fermi sheets at 0 K, with their orbits in a magnetic field, in our DFT code, 2 runs (12 atoms): 61 to 181 s each on 32 vCPUs (AMD EPYC, AMD EPYC 9755).", "PBEsol Fermi sheets at 295 K, with their orbits in a magnetic field, in our DFT code, in which at least one calculation stopped for want of memory, 2 runs: 61 to 208 s each on 16 vCPUs (AMD EPYC, Intel Xeon).", "PBEsol Fermi sheets at 295 K, with their orbits in a magnetic field, in our DFT code (12 atoms): 184 s on 32 vCPUs (AMD EPYC).", "LAK Fermi sheets at 295 K, with their orbits in a magnetic field, in our DFT code, in which at least one calculation stopped for want of memory, 2 runs: 90 to 348 s each on 16 vCPUs (Intel Xeon).", "LAK Fermi sheets at 295 K, with their orbits in a magnetic field, in our DFT code (12 atoms): 114 s on 32 vCPUs (AMD EPYC).", "HSE06 Fermi sheets at 295 K, with their orbits in a magnetic field, in our DFT code, in which at least one calculation stopped for want of memory, 2 runs: 123 to 202 s each on 16 vCPUs (AMD EPYC, Intel Xeon).", "HSE06 Fermi sheets at 295 K, with their orbits in a magnetic field, in our DFT code (12 atoms): 187 s on 32 vCPUs (AMD EPYC).", "r²SCAN Fermi sheets at 295 K, for the sum over their triangles, in our DFT code, in which at least one calculation stopped for want of memory: 63 s on 16 vCPUs (AMD EPYC).", "r²SCAN Fermi sheets at 295 K, for the sum over their triangles, in our DFT code, in which at least one calculation stopped for want of memory: 56 s on 32 vCPUs (Intel Xeon).", "r²SCAN Fermi sheets at 295 K, for the sum over their triangles, in our DFT code (12 atoms): 110 s on 32 vCPUs (AMD EPYC).", "PBEsol Fermi sheets at 295 K, for the sum over their triangles, in our DFT code, in which at least one calculation stopped for want of memory: 180 s on 16 vCPUs (AMD EPYC).", "PBEsol Fermi sheets at 295 K, for the sum over their triangles, in our DFT code, in which at least one calculation stopped for want of memory: 70 s on 32 vCPUs (AMD EPYC).", "PBEsol Fermi sheets at 295 K, for the sum over their triangles, in our DFT code (12 atoms): 77 s on 32 vCPUs (AMD EPYC).", "LAK Fermi sheets at 295 K, for the sum over their triangles, in our DFT code, in which at least one calculation stopped for want of memory: 63 s on 16 vCPUs (AMD EPYC).", "LAK Fermi sheets at 295 K, for the sum over their triangles, in our DFT code (12 atoms): 63 s on 32 vCPUs (AMD EPYC).", "HSE06 Fermi sheets at 295 K, for the sum over their triangles, in our DFT code, in which at least one calculation stopped for want of memory: 156 s on 16 vCPUs (AMD EPYC).", "HSE06 Fermi sheets at 295 K, for the sum over their triangles, in our DFT code, in which at least one calculation stopped for want of memory: 145 s on 32 vCPUs (Intel Xeon).", "HSE06 Fermi sheets at 295 K, for the sum over their triangles, in our DFT code (12 atoms): 96 s on 32 vCPUs (AMD EPYC)."]}